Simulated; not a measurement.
{"step": "2 NH2* → NH3* + NH*", "face": "Rh(100)", "about": "Part of a network of reactions for the thermal atomic layer deposition of Rh on itself. The slab was cut from the crystal at rev-vdW-DF2's lattice (a = 3.811 Å), and is 7.6 Å thick, with its lowest 60% of atoms held. In rev-vdW-DF2 its surface energy is 14% above that of the lowest face that was tried, (111). In rev-vdW-DF2's tests of this slab with Cl, CO and an adatom, a finer k-mesh than the energies' moved an energy of adsorption by up to 0.01 eV (0.6%), a wider cell (where the site was the same) by 0.007 eV (0.4%), and more held layers by 0.02 eV (1.1%), where the percentages are of those energies' mean size.", "method": "Plane-wave PAW DFT in our DFT code. rev-vdW-DF2 made the structures and vibrations, from starts that learned potentials proposed, and r²SCAN+rVV10, optB88-vdW and RPBE are single points on those structures. optB88-vdW is close kin to rev-vdW-DF2, so their agreement shows little, and RPBE has no dispersion, so it binds large fragments too weakly. A star marks what is adsorbed. Each fragment is alone in its cell on a clean face, where a film that grows is crowded and rough. Energies are electronic, with no zero-point energy unless they say so. The slab is Rh80, with its lowest 48 atoms held, in a cell of 1.16 nm² by 22.5 Å, with a dipole correction. Its k-mesh is 2×2 shifted for structures and 3×3 for energies, which are extrapolated from a Gaussian smearing of 0.2 eV. Each energy had a search for lower electronic states. rev-vdW-DF2's also tested for a magnet, and the other methods have spin only where it found one. Wavenumbers are with the slab held still, so by the reduced mass the stretch of a bond to one of its atoms is too low, by up to about half where that atom is much the lighter. Reactants and products are each at their lowest found, and apart, from runs that aren't among those timed here. Atoms count as bonded within 1.22 times the sum of their covalent radii plus 0.1 Å, and hollows of different stacking aren't told apart.", "search": "The learned potential PET-MAD began 18 scans and 40 guesses with the bonds half made, and refined the lowest, which it also tried at 24 other places. Another learned potential climbed from 32 copies of the lowest tops. DFT tried 1 of the lowest paths, and a lower one may exist. Moves between sites and conformers are taken to be faster than the step. One calculator jumped between all these structures, which is the likely cause of any warning on its trajectory's energy.", "known_errors": ["Against 15 barriers of small molecules on Ru, Rh, Ir and NiAl, derived from measurements (three are those of functionals that match molecular beams, one of them RPBE), the mean absolute error was 0.41 eV (46% of the mean size) in rev-vdW-DF2, 0.50 (55%) in r²SCAN+rVV10, 0.35 (39%) in optB88-vdW and 0.16 (18%) in RPBE. On average rev-vdW-DF2 put the 7 from the gas 0.56 eV (77%) too low, the 5 splittings on the surface 0.29 eV (31%) too low and the 3 recombinations 0.28 eV (22%) too high. In rev-vdW-DF2, 29 differences between them of over 0.2 eV (0.87 on average) were 58% off, and 86% had the right sign. So rev-vdW-DF2 missed our pass mark (0.2 eV and 25%, with differences under 50% off and 85% right in sign). RPBE met it. Trends between faces are barely tested. No measured case had a halogen, a precursor or a large ligand, or was on Mo or a silicide.", "A random 162 steps were searched again on PET-MAD alone, about three times as hard and from another seed. In rev-vdW-DF2 its top was over 0.1 eV lower (about 14% of a typical barrier) in 24, and that much higher in 11. Only 10 of the lower ones were converged saddles that lead to the products, and those were at most 0.5 eV lower.", "As a test of the program alone, VASP made r²SCAN+rVV10 single points on the same structures for 1099 steps of smaller fragments without spin. Its barriers differed from our DFT code's by a mean 0.004 eV (0.6% of their mean size), and by at most 0.03."], "outcome": "The top is a saddle that was converged on DFT's forces, with a negative curvature along its mode. DFT relaxations from its two sides gave the structures before and after it. Those could stop at 0.05 eV/Å, so either may be a shelf and no true minimum.", "top_above_the_reactants_eV": {"rev-vdW-DF2": 1.07, "r²SCAN+rVV10": 1.16, "optB88-vdW": 1.08, "RPBE": 1.01, "range": "0.15 eV, 14% of their mean size (0.09 eV without RPBE)"}, "reaction_energy_eV": {"rev-vdW-DF2": 0.0, "r²SCAN+rVV10": 0.02, "optB88-vdW": 0.04, "RPBE": -0.02, "range": "0.06 eV, of values near zero (0.04 eV without RPBE)", "signs": "too near zero to tell"}, "rates": {"about": "By transition-state theory, at kT/h over the highest in free energy of the top and the two sides, with no tunnelling, diffusion or count of equivalent paths. Where two fragments meet, a constant is per site, and is to be multiplied by both coverages. The adsorbate's atoms vibrate harmonically on a rigid slab, with imaginary modes and those under 50 cm⁻¹ raised to that, which understates the entropy of what is loosely bound.", "°C": [200, 300, 400], "forward": {"rev-vdW-DF2_zero_point_change_to_the_top_eV": -0.15, "rev-vdW-DF2_prefactor_over_the_top_at_300_°C_per_s": "8.1e+12", "log10_rate_constant_per_s": {"rev-vdW-DF2": [3.1, 4.9, 6.1], "r²SCAN+rVV10": [2.2, 4.1, 5.4], "optB88-vdW": [2.9, 4.7, 6.0], "RPBE": [3.7, 5.4, 6.5], "range": [1.5, 1.3, 1.1], "range_without_RPBE": [0.9, 0.8, 0.7]}}, "backward": {"rev-vdW-DF2_zero_point_change_to_the_top_eV": -0.13, "rev-vdW-DF2_prefactor_over_the_top_at_300_°C_per_s": "3.7e+11", "log10_rate_constant_per_s": {"rev-vdW-DF2": [1.6, 3.3, 4.6], "r²SCAN+rVV10": [0.9, 2.7, 4.0], "optB88-vdW": [1.9, 3.6, 4.7], "RPBE": [2.0, 3.7, 4.8], "range": [1.1, 1.0, 0.8], "range_without_RPBE": [1.0, 0.9, 0.7]}}}, "in_rev-vdW-DF2": {"apart": {"NH2*": "N to 2 Rh", "NH3*": "N to 1 Rh", "NH*": "N to 4 Rh"}, "along_the_path": {"before": {"eV_against_the_top_on_the_structures_mesh": -0.24, "parting_N4–H6_Å": 1.03, "forming_N1–H6_Å": 2.08, "bonded": "N to 1 Rh; N to 2 Rh"}, "top": {"eV_against_the_top_on_the_structures_mesh": 0.0, "parting_N4–H6_Å": 1.27, "forming_N1–H6_Å": 1.32, "bonded": "N to 1 Rh; N to 2 Rh"}, "after": {"eV_against_the_top_on_the_structures_mesh": -0.38, "parting_N4–H6_Å": 2.32, "forming_N1–H6_Å": 1.03, "bonded": "N to 1 Rh; N to 2 Rh"}}, "at_the_top": {"bonds_to_the_slab_Å": {"N1–Rh(s)": [2.06], "N4–Rh(s)": [2.0, 2.01]}, "own_bonds_Å": {"N1–H2": 1.03, "N1–H3": 1.02, "N4–H5": 1.03, "N1–H6": 1.32, "N4–H6": 1.27}, "bader_charge_e": -0.44, "bader_charges_e": {"N1": -1.02, "H2": 0.36, "H3": 0.36, "N4": -0.97, "H5": 0.36, "H6": 0.48}, "work_function_eV": {"clean": 5.37, "with_it": 4.81}, "d_band_centre_of_the_bonded_atoms_when_clean_eV": -1.69, "largest_move_of_a_slab_atom_Å": 0.12, "wavenumbers_cm-1": "1282i 113 173 348 431 438 504 601 711 738 763 845 1401 1439 1523 3320 3332 3425", "structure_Å": "N1 0.00 0.00 2.08; H2 -0.05 0.87 2.62; H3 0.75 -0.57 2.48; N4 -2.34 -0.88 1.55; H5 -3.11 -0.92 2.23; H6 -1.19 -0.56 2.00; Rh(s) 0.28 0.44 0.08; Rh(s) -2.45 -2.28 0.11; Rh(s) -2.50 0.47 0.08"}}, "run_times": ["a search for a fragment's poses with the learned potential PET-MAD (83 atoms): 139 s on 16 vCPUs (Intel Xeon).", "a search for a step's saddles with the learned potential PET-MAD (86 atoms): 2,384 s on 16 vCPUs (AMD EPYC 9755).", "rev-vdW-DF2 search for a saddle and its ends in our DFT code, with the learned potential PET-MAD choosing the steps (86 atoms): 742 s on 16 vCPUs (Intel Xeon 6975P-C).", "rev-vdW-DF2 relaxation of a slab in our DFT code (80 atoms): 67 s on 16 vCPUs (Intel Xeon).", "rev-vdW-DF2 single point on a slab in our DFT code, with a search for lower electronic states, 3 runs (80 to 86 atoms): 26 to 582 s each on 16 vCPUs (AMD EPYC, Intel Xeon 6975P-C).", "r²SCAN+rVV10 single point on a slab in our DFT code, with a search for lower electronic states, 2 runs (80 to 86 atoms): 309 to 345 s each on 16 vCPUs (AMD EPYC 9755, Intel Xeon).", "optB88-vdW single point on a slab in our DFT code, with a search for lower electronic states, 2 runs (80 to 86 atoms): 98 to 131 s each on 16 vCPUs (AMD EPYC 9755, Intel Xeon).", "RPBE single point on a slab in our DFT code, with a search for lower electronic states, 2 runs (80 to 86 atoms): 41 to 94 s each on 16 vCPUs (AMD EPYC 9755, Intel Xeon).", "searches for saddles and their ends with a learned potential, and not DFT (86 atoms): 18 s on one shared H100.", "rev-vdW-DF2 force constants of an adsorbate by finite differences in our DFT code (86 atoms): 1,526 s on 16 vCPUs (AMD EPYC 9755)."]}